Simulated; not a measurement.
{"formula": "Ba5Cr5O14", "space_group": "P-3m1", "property": "magnetic ground state among collinear orders", "method": {"name": "r²SCAN", "program": "dft", "known_error": "On oxides and halides that come out as metals without a U in our tests, it told rightly whether a magnet has a net moment or is an antiferromagnet in 25 of 44, and gave moments to 32 of 38 that have no magnetic order. Its competing phases and elements may have used any of our builds. Put on one zero, their energies agreed within 0.13 meV per atom in nine of ten, but about one magnetic run in fifty ended in another state."}, "notes": ["The moments are spins alone, and a site's is that within a sphere whose radius is about 0.4 of its atom's shortest bond.", "A label such as Cr1 counts that element's sites, in the structure's order.", "The polarisation is averaged over about 0.1 eV.", "Without a U, r²SCAN can turn an insulating oxide or halide with moments into a metal.", "r²SCAN can give a metal moments that are too large, or that the real one lacks, and can choose the wrong order."], "caution": "Some of these results are doubtful; see the notes after them.", "values": {"magnetic_order": "ferrimagnetic", "kind_of_order_is_decided_in_this_method": false, "net_moment_μB_per_formula_unit": 0.0, "site_moments_μB": {"Cr1": 2.05, "Cr2": -2.26, "Cr3": 1.16}, "spin_polarisation_at_fermi_level_percent": 100, "whole_band_gap_of_the_insulating_spin_eV": 2.42, "list_of_orders": [{"order": "the ground state's order (spins opposed in all of the Cr1–Cr2 pairs at 2.49 Å, all of the Cr2–Cr3 pairs at 3.81 Å and none of the Cr3–Cr3 pairs at 4.62 Å)", "energy_meV_per_magnetic_atom": -69}, {"order": "spins opposed in all of the Cr1–Cr2 pairs at 2.49 Å, all of the Cr2–Cr3 pairs at 3.81 Å and all of the Cr3–Cr3 pairs at 4.62 Å", "energy_meV_per_magnetic_atom": -67}, {"order": "spins opposed in half of the Cr1–Cr2 pairs at 2.49 Å, all of the Cr2–Cr3 pairs at 3.81 Å and all of the Cr3–Cr3 pairs at 4.62 Å", "energy_meV_per_magnetic_atom": -64}, {"order": "parallel spins", "energy_meV_per_magnetic_atom": 0}]}, "structure": {"cell": {"a": 5.73, "c": 11.968}, "sites": [["Ba", "1a", 0, 0, 0], ["Ba", "2d", "1/3", "2/3", 0.2326], ["Ba", "2d", "1/3", "2/3", 0.5738], ["Cr", "1b", 0, 0, 0.5], ["Cr", "2c", 0, 0, 0.292], ["Cr", "2d", "1/3", "2/3", 0.8652], ["O", "2d", "1/3", "2/3", 0.0055], ["O", "6i", 0.1511, 0.8489, 0.3953], ["O", "6i", 0.1677, 0.8323, 0.8102]], "relaxed_in": "r²SCAN", "starting_structure": "a calculated one from the Materials Project"}, "measured": ["The measured magnetic order is antiferromagnetic, with ferromagnetic layers antiparallel to their neighbours, at 5 K, by neutron diffraction, on a powder (Arévalo-López and Attfield, Journal of Solid State Chemistry, 2015).", "A real order can be non-collinear, or repeat over a longer distance than any of the few arrangements that are calculated."], "ground_state": {"method": "r²SCAN", "program": "dft", "energy_above_hull_meV_per_atom": 0}, "notes_on_the_results": {"notes": ["Another order lies about as low in the rougher runs, and the net moment is small, so the kind of order isn't decided.", "By their coarse meshes of k-points, the list's energies can be several meV off.", "Spins are opposed in all of the Cr1–Cr2 pairs at 2.49 Å. The pairs that O bridges at over 140° are Cr–O–Cr at 3.81 Å (166°), all opposed.", "This is the lowest state found from 28 collinear starts. The list's distances and energies, per Cr, are from rougher runs with fewer k-points, on the structure relaxed from parallel spins. With the two compared states relaxed and with the full k-points, this state lies 83 meV per Cr below parallel spins. The list leaves out further states, from −57 up.", "The ground state's Fermi level lies about 0.1 eV below a gap of about 1.5 eV, with 1 hole between them for every 24 atoms. A functional without exact exchange, or a high symmetry, can spread out a carrier that the real crystal traps. It is a half-metal, with its gap in the spin of the negative moments."]}}